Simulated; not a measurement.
{"formula": "FeTiTe", "space_group": "F-43m", "property": "elastic stiffness", "method": {"name": "r²SCAN, from the stresses under strains of about 1% with the atoms relaxed, at 0 K", "program": "dft", "known_error": "In our tests of r²SCAN on semiconductors and insulators without moments, the bulk modulus was typically 6% from the measured one (167 crystals), and the shear modulus 4%, mostly too high (57)."}, "notes": ["The constants are the independent ones, in Voigt's notation.", "The first three moduli are a polycrystal's, as Hill's means of Reuss's and Voigt's bounds, and they give the sound speeds and the Debye temperature. The hydrostatic bulk modulus is a single crystal's, in the limit of zero pressure. The minimum conductivity is Cahill's estimate of what vibrations alone would carry in the same solid fully disordered, at high temperature, and isn't the crystal's.", "An elastically stable crystal can still have unstable vibrations.", "The values leave out spin–orbit coupling.", "The remaining notes are on the crystal's structure and ground state.", "The gap in r²SCAN is typically 20 to 30% too narrow, by our tests.", "r²SCAN puts the magnetic metals Cr, Fe and Co too low in energy beside many of their compounds, so this crystal's energy above the hull may be too high."], "values": {"bulk_modulus_GPa": 157, "shear_modulus_GPa": 83.1, "young_modulus_GPa": 212, "poisson_ratio": 0.28, "elastically_stable": true, "elastic_constants_GPa": {"C11": 301, "C12": 85.3, "C44": 69.7}, "density_g_per_cm3": 7.7, "hydrostatic_bulk_modulus_GPa": 157, "bulk_modulus_bounds_GPa": [157, 157], "shear_modulus_bounds_GPa": [81.2, 85.0], "universal_anisotropy_index": 0.23, "bulk_over_shear_modulus": 1.89, "young_moduli_along_x_y_z_GPa": [263, 263, 263], "linear_compressibilities_along_x_y_z_per_TPa": [2.12, 2.12, 2.12], "longitudinal_sound_speed_km_per_s": 5.9, "transverse_sound_speed_km_per_s": 3.28, "mean_sound_speed_km_per_s": 3.66, "debye_temperature_K": 427, "minimum_lattice_thermal_conductivity_W_per_m_K": 1.1}, "structure": {"cell": {"a": 5.844}, "sites": [["Fe", "4a", 0, 0, 0], ["Ti", "4c", 0.25, 0.25, 0.25], ["Te", "4d", 0.75, 0.75, 0.75]], "relaxed_in": "r²SCAN", "starting_structure": "a calculated one from the Materials Project"}, "ground_state": {"method": "r²SCAN", "program": "dft", "energy_above_hull_meV_per_atom": 150, "magnetic_order": "none"}, "run_times": {"this_property": ["r²SCAN relaxation in a fixed cell for the elastic constants, 2 runs (3 atoms, 7×7×7 k-mesh, 3 steps): 9 s each on 4 vCPUs (AMD EPYC)."]}}